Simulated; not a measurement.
{"formula": "Ni9AlB8", "space_group": "Cmcm", "property": "electric field gradients and quadrupole couplings", "method": {"name": "r²SCAN", "program": "our DFT code", "known_error": "In our tests on 74 crystals, 83 quadrupole couplings of various elements lay typically 10% from the measured ones, and within 25% four times in five, though small ones can be far off."}, "notes": ["The gradients are for atoms at rest. Vzz is the tensor's principal value of largest size. A coupling is the size of eQVzz/h, for the isotope's tabulated quadrupole moment Q (Stone, IAEA, INDC(NDS)-0833, 2021). A site's number counts its element's sites in the structure's order.", "The gradient at Ni1, Ni2, Ni3 and Ni4 is less sure than the known error says. In our repeats of gradients over 0.3 × 10²¹ V/m² that passed our other checks, our DFT code's and VASP's sizes differed by over a quarter at 17 of 48 sites of Ni and 12 of 44 of Ir, against 4% of all others."], "values": {"sites": {"Ni1": {"Vzz_1e21_V_per_m2": 5.46, "asymmetry": 0.5, "isotope": "61Ni", "quadrupole_coupling_size_MHz": 21.4, "highest_NQR_line_MHz": 11.1}, "Ni2": {"Vzz_1e21_V_per_m2": -2.75, "asymmetry": 0.02, "isotope": "61Ni", "quadrupole_coupling_size_MHz": 10.8, "highest_NQR_line_MHz": 5.38}, "Ni3": {"Vzz_1e21_V_per_m2": -3.08, "asymmetry": 0.09, "isotope": "61Ni", "quadrupole_coupling_size_MHz": 12.1, "highest_NQR_line_MHz": 6.04}, "Ni4": {"Vzz_1e21_V_per_m2": -2.98, "asymmetry": 0.48, "isotope": "61Ni", "quadrupole_coupling_size_MHz": 11.7, "highest_NQR_line_MHz": 6.05}, "Al": {"Vzz_1e21_V_per_m2": 1.08, "asymmetry": 0.02, "Vzz_axis": "along b", "isotope": "27Al", "quadrupole_coupling_size_MHz": 3.83, "highest_NQR_line_MHz": 1.15}, "B1": {"Vzz_1e21_V_per_m2": -0.58, "asymmetry": 0.39, "isotope": "11B", "quadrupole_coupling_size_MHz": 0.572, "highest_NQR_line_MHz": 0.293}, "B2": {"Vzz_1e21_V_per_m2": 0.56, "asymmetry": 0.56, "isotope": "11B", "quadrupole_coupling_size_MHz": 0.546, "highest_NQR_line_MHz": 0.287}, "B3": {"Vzz_1e21_V_per_m2": 1.19, "asymmetry": 0.38, "isotope": "11B", "quadrupole_coupling_size_MHz": 1.17, "highest_NQR_line_MHz": 0.596}, "B4": {"Vzz_1e21_V_per_m2": -0.67, "asymmetry": 0.23, "isotope": "11B", "quadrupole_coupling_size_MHz": 0.653, "highest_NQR_line_MHz": 0.329}}}, "structure": {"cell": {"a": 7.082, "b": 8.021, "c": 10.686}, "sites": [["Ni", "4a", 0, 0, 0], ["Ni", "8f", 0, 0.2902, 0.0802], ["Ni", "8g", 0.2222, 0.8284, 0.25], ["Ni", "16h", 0.1916, 0.4302, 0.6148], ["Al", "4c", 0, 0.0887, 0.25], ["B", "4c", 0, 0.4309, 0.25], ["B", "4c", 0, 0.647, 0.25], ["B", "8f", 0, 0.2192, 0.6199], ["B", "16h", 0.2123, 0.1701, 0.5514]], "relaxed_in": "r²SCAN", "starting_structure": "a calculated one from the Materials Project"}, "ground_state": {"method": "r²SCAN", "program": "our DFT code", "energy_above_hull_meV_per_atom": 21, "magnetic_order": "none"}, "notes_on_the_results": {"notes": ["By Löwdin's projections, Al's p orbital along the axis of Vzz holds 0.67 electrons, and the two across it 0.81 each on average. These counts move charge from anions to cations, so they compare only between sites with like neighbours, and to about 0.03 electron. In our tests an imbalance of under 0.2 electron followed the gradient poorly.", "At Ni1, Ni2, Ni3, Ni4, B1, B2, B3 and B4, a coarser mesh of k-points may change the gradient by up to a quarter, or by 0.04 × 10²¹ V/m² where it is small."]}, "run_times": {"this_property": ["Our DFT code, r²SCAN single point with electric field gradients, 2 runs (36 atoms): 23 s (180 k-points) and 40 s (400 k-points) on 16 vCPUs (AMD EPYC).", "Our DFT code, r²SCAN single point (36 atoms, 288 k-points): 52 s on 16 vCPUs (AMD EPYC).", "Together these used 31 vCPU-minutes."]}}